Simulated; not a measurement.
{"formula": "TiTa6C3S6", "space_group": "C2/m", "property": "band gap", "method": {"name": "HSE06, without phonons or spin–orbit coupling", "program": "dft", "known_error": "In our tests HSE06 left no gap in two magnets that are measured to have one of about 1 eV or more."}, "notes": ["The calculation keeps the crystal's symmetry, so it could miss a gap that needs orbitals or charges to order, or atoms to pair.", "The remaining notes are on the crystal's structure and ground state.", "r²SCAN can give a metal moments that are too large, or that the real one lacks, and can choose the wrong order."], "caution": "The crystal's structure or ground state is in some doubt; see the notes after the results.", "values": {"band_gap_eV": 0.0}, "structure": {"cell": {"a": 5.739, "b": 9.934, "c": 8.924, "beta": 102.4}, "sites": [["Ti", "2a", 0, 0, 0], ["Ta", "4i", 0.1237, 0, 0.3729], ["Ta", "8j", 0.1234, 0.3336, 0.3696], ["C", "2d", 0, 0.5, 0.5], ["C", "4h", 0, 0.1684, 0.5], ["S", "4i", 0.2737, 0, 0.8202], ["S", "8j", 0.2269, 0.1667, 0.1809]], "relaxed_in": "r²SCAN", "starting_structure": "a calculated one from the Materials Project"}, "ground_state": {"method": "r²SCAN", "program": "dft", "energy_above_hull_meV_per_atom": 17, "band_gap_eV": 0.0, "band_gap_with_spin_orbit_eV": 0.0, "magnetic_order": "ferromagnetic", "kind_of_order_is_decided_in_this_method": false}, "notes_on_the_results": {"notes": ["Neither spin has a gap at the Fermi level in HSE06.", "The remaining notes are on the crystal's structure and ground state.", "The magnetic order is undecided, since the lowest states are too close to rank with confidence."]}, "run_times": {"this_property": ["HSE06 single point with band energies, 2 runs (16 atoms, 63 k-points, bands at 14 k-points, spin-polarised): 96 to 97 s each on 16 vCPUs (AMD EPYC).", "PBEsol+U single point, 5 runs (16 atoms, 12 k-points, spin-polarised): 9 to 27 s each on 4 vCPUs (AMD EPYC), summing to 74 s.", "PBEsol+U search for the lowest filling of the orbitals (16 atoms, 12 k-points, spin-polarised, light settings): 22 s on 4 vCPUs (AMD EPYC).", "PBEsol+U single point (16 atoms, 12 k-points, spin-polarised): 15 s on 4 vCPUs (AMD EPYC).", "Together these used 59 vCPU-minutes."]}}